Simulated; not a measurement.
{"formula": "V4Co5As5", "space_group": "I-4", "property": "piezoelectric response", "method": {"name": "r²SCAN, from the Berry phases and stresses of strained cells, the Born charges and the vibrations at Γ, at 0 K", "program": "dft", "known_error": "In our tests of r²SCAN on three crystals like wurtzite, d₃₃ was 2 to 20% from the measured one, and a soft crystal's coefficients, or those whose electrons' and atoms' parts largely cancel, can be much further off."}, "notes": ["The coefficients are the independent ones of one domain, in Voigt's notation, with x along a and y in the plane of a and b. e is for a held strain, and d for a free crystal. Both change sign in the inverted crystal."], "values": {"largest_longitudinal_e_C_per_m2": 1.06, "largest_longitudinal_d_pC_per_N": 5.5, "largest_shear_d_pC_per_N": 9.8, "size_of_hydrostatic_d_pC_per_N": 0.0, "largest_longitudinal_g_mV_m_per_N": 18.1, "largest_thickness_coupling_k2_percent": 1.2, "largest_shear_thickness_coupling_k2_percent": 3.0, "largest_clamped_film_e31f_C_per_m2": 1.0, "largest_harvesting_figure_GPa": 3.4, "e_C_per_m2": {"e14": 0.76, "e15": -0.55, "e31": -0.48, "e36": 0.71}, "d_pC_per_N": {"d14": 7.9, "d15": -5.7, "d31": -2.5, "d36": 7.8}, "elastic_constants_GPa": {"C11": 282, "C12": 118, "C13": 127, "C33": 282, "C44": 96.4, "C66": 85.7, "C16": -9.7}}, "structure": {"cell": {"a": 8.567, "c": 5.46}, "sites": [["V", "8g", 0.0986, 0.201, 0.2541], ["Co", "2a", 0, 0, 0], ["Co", "8g", 0.1066, 0.7109, 0.4824], ["As", "2c", 0, 0.5, 0.25], ["As", "8g", 0.0922, 0.2115, 0.7551]], "relaxed_in": "r²SCAN", "starting_structure": "a calculated one from the Open Quantum Materials Database"}, "ground_state": {"method": "r²SCAN", "program": "dft", "energy_above_hull_meV_per_atom": 0, "magnetic_order": "none"}, "notes_on_the_results": {"notes": ["The longitudinal e is largest in size along (x, y, z) = (0.37, 0.73, 0.58), at +1.06 C/m². Of that, +0.66 comes from the electrons with the atoms held, and +0.40 from the atoms' shifts, to which the vibration at 311 cm⁻¹ (60% Co, 25% V and 15% As, by kinetic energy) gives +0.21.", "A plate's most nearly longitudinal thickness vibration has a coupling k² of up to 1.2%, with the plate's normal along (x, y, z) = (0.38, 0.73, 0.57). Along it, the static permittivity with the cell held is 33.5, and the stiffness against stretching is 304 GPa. A shear thickness vibration's k² is up to 3.0%, with the normal along (x, y, z) = (0.45, 0.89, 0.00). Its motion is along (x, y, z) = (0.00, 0.00, 1.00), with an e of 0.94 C/m² in size and a stiffness at zero field of 96.4 GPa. The static permittivity along that normal is 33.4.", "In a film that its substrate holds in the plane, the transverse coefficient e₃₁,f, which is the charge on its faces for a stretch in the plane, is up to 1.00 C/m² in size, with the film's normal along (x, y, z) = (0.56, 0.68, 0.48). With that normal, e₃₁,f is −1.00 C/m² for a stretch along (x, y, z) = (0.19, −0.67, 0.72), against −0.57 for one across that. Of the −1.00, −0.61 comes from the electrons with the atoms held, and −0.39 from the atoms' shifts. The harvesting figure e₃₁,f²/ε is up to 3.4 GPa, with the normal along (x, y, z) = (0.55, 0.68, 0.48), where the film's relative permittivity is 34.0.", "In size, the largest longitudinal d is 5.5 pC/N, along (x, y, z) = (0.38, 0.72, 0.58). The largest voltage coefficient g of a plate with electrodes on its faces, which is d over the free crystal's permittivity, both along its normal, is 18.1 mV m/N, along (x, y, z) = (0.38, 0.72, 0.58). The largest shear coefficient of any cut is 9.8 pC/N in size, with the field along (x, y, z) = (0.45, 0.89, 0.00), and the shear in a plane that contains the field. The crystal isn't polar, so an equal pressure on all sides gives no polarisation.", "The remaining notes are on the crystal's structure and ground state.", "At its size, the gap in r²SCAN is typically 20 to 40% too narrow, by our tests, and can be under half the real one."]}, "run_times": {"this_property": ["r²SCAN DFPT Γ-point phonons, permittivity and Born charges with their ground state (14 atoms, 108 k-points, further k-points of its own for the field's response): 2.3 min on 16 vCPUs (Intel Xeon).", "r²SCAN single point with Berry-phase polarisation (14 atoms, 6×6×6 k-mesh): 66 s on 4 vCPUs (Intel Xeon).", "r²SCAN single point with Berry-phase polarisation, 4 runs (14 atoms, 6×6×6 k-mesh): 18 to 53 s each on 16 vCPUs, summing to 2.5 min.", "Together these used 81 vCPU-minutes."]}}